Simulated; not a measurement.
{"formula": "Mg4SnGe", "space_group": "R-3m", "property": "Seebeck coefficient against doping and temperature", "of": {"carriers": "electrons"}, "method": {"name": "Boltzmann equation at a constant relaxation time, on r²SCAN's bands with spin–orbit coupling", "program": "The DFT code and BoltzTraP2 26.3.1", "known_error": "In our tests on six undoped semimetals at 300 K, it had the wrong sign in four, and missed the measured coefficients by 9 to 177 μV/K. In later tests with the DFT code on ScAs and WSi₂, whose bands overlap by over 1 eV, it had the right signs, and missed their small coefficients by up to 7 μV/K. In our tests on 18 doped crystals with gaps under 1 eV in r²SCAN, it missed 76 measured coefficients by 24 μV/K in the median, and nine in ten by under 100."}, "notes": ["BoltzTraP2 interpolated the bands from 430 k-points that symmetry leaves distinct, and misses further points near the edges by about 1 meV.", "Each mass is that of one parabolic band with as many electrons and the same conductivity or Seebeck coefficient. Those are of the electrons alone, and count the undoped crystal's own among them.", "The values without an axis are for grains of all orientations side by side.", "While one sign of carrier conducts, the coefficient depends on how the relaxation time changes with energy, and not on its length. The second set of values has scattering in proportion to the density of states, which in doped crystals missed measurements by more, nearly always falling short, and sometimes had the wrong sign.", "Doping only moves the Fermi level in the static crystal's bands, which is crude at 10²¹ per cm³. Phonon drag and polarons are left out, and whether the crystal can be so doped or so heated isn't calculated.", "The remaining notes are on the crystal's structure and ground state.", "With spin–orbit coupling a gap in r²SCAN is usually too narrow, so it needn't be nearer the real one than the gap without."], "caution": "Some of these results are doubtful; see the notes after them.", "values": {"net_doping_per_cm3": [1e+18, 1e+19, 1e+20, 1e+21], "seebeck_coefficient_microvolt_per_K": {"300 K": [-113, -222, -101, -44], "600 K": [-68, -136, -182, -83], "900 K": [-74, -99, -204, -116]}, "seebeck_coefficient_with_scattering_by_density_of_states_microvolt_per_K": {"300 K": [19, -132, -50, -25], "600 K": [0, -35, -94, -46], "900 K": [-17, -29, -95, -66]}, "seebeck_coefficient_by_axis_microvolt_per_K": {"a": {"300 K": [-87, -220, -100, -42], "600 K": [-49, -118, -178, -81], "900 K": [-57, -82, -195, -114]}, "c": {"300 K": [-223, -229, -104, -47], "600 K": [-145, -199, -197, -88], "900 K": [-134, -158, -232, -120]}}, "conductivity_over_relaxation_time_1e18_per_ohm_m_s": {"300 K": [0.39, 1.1, 9.0, 88], "600 K": [2.1, 2.4, 9.1, 88], "900 K": [5.7, 5.8, 11, 88]}, "conductivity_over_relaxation_time_by_axis_1e18_per_ohm_m_s": {"a": {"300 K": [0.47, 1.2, 10, 93], "600 K": [2.6, 2.8, 10, 93], "900 K": [6.6, 6.8, 12, 94]}, "c": {"300 K": [0.22, 0.76, 6.3, 77], "600 K": [1.3, 1.5, 6.7, 78], "900 K": [3.8, 4.0, 8.1, 77]}}, "undoped_seebeck_coefficient_microvolt_per_K": {"300 K": -51, "600 K": -60, "900 K": -71}, "undoped_seebeck_coefficient_with_scattering_by_density_of_states_microvolt_per_K": {"300 K": 57, "600 K": 4, "900 K": -16}, "undoped_seebeck_coefficient_by_axis_microvolt_per_K": {"a": {"300 K": -23, "600 K": -41, "900 K": -54}, "c": {"300 K": -183, "600 K": -138, "900 K": -131}}, "undoped_conductivity_over_relaxation_time_1e18_per_ohm_m_s": {"300 K": 0.37, "600 K": 2.1, "900 K": 5.7}, "undoped_conductivity_over_relaxation_time_by_axis_1e18_per_ohm_m_s": {"a": {"300 K": 0.45, "600 K": 2.6, "900 K": 6.6}, "c": {"300 K": 0.19, "600 K": 1.3, "900 K": 3.7}}, "undoped_carriers_of_each_sign_per_cm3": {"300 K": 1.9e+18, "600 K": 1.3e+19, "900 K": 3.7e+19}, "fermi_level_above_the_conduction_band_bottom_eV": {"300 K": [-0.04, 0.0, 0.11, 0.36], "600 K": [-0.05, -0.03, 0.08, 0.35], "900 K": [-0.06, -0.05, 0.04, 0.34]}, "conductivity_mass_in_electron_masses": {"300 K": [0.28, 0.28, 0.31, 0.32], "600 K": [0.31, 0.31, 0.32, 0.32], "900 K": [0.32, 0.32, 0.32, 0.32]}, "seebeck_mass_in_electron_masses": {"300 K": [0.63, 0.64, 0.79, 1.5], "600 K": [0.83, 0.83, 0.94, 1.4], "900 K": [1.0, 1.1, 1.1, 1.4]}, "highest_power_factor_over_relaxation_time_1e10_W_per_m_K2_s": {"300 K": 17, "600 K": 61, "900 K": 120}, "doping_at_that_power_factor_per_cm3": {"300 K": 9e+20, "600 K": 1e+21, "900 K": 1e+21}, "seebeck_coefficient_at_that_power_factor_microvolt_per_K": {"300 K": -47, "600 K": -83, "900 K": -116}, "with_a_coefficient_of_at_least_100_microvolt_per_K": {"highest_power_factor_over_relaxation_time_1e10_W_per_m_K2_s": {"300 K": 9.3, "600 K": 57}, "doping_at_that_power_factor_per_cm3": {"300 K": 1e+20, "600 K": 7e+20}, "seebeck_coefficient_at_that_power_factor_microvolt_per_K": {"300 K": -101, "600 K": -100}}, "gap_of_these_bands_eV": 0.07}, "structure": {"cell": {"a": 4.647, "c": 22.73}, "sites": [["Mg", "6c", 0, 0, 0.1279], ["Mg", "6c", 0, 0, 0.3785], ["Sn", "3a", 0, 0, 0], ["Ge", "3b", 0, 0, 0.5]], "relaxed_in": "r²SCAN", "starting_structure": "a calculated one from the Alexandria database"}, "ground_state": {"method": "r²SCAN", "program": "dft", "energy_above_hull_meV_per_atom": 18, "magnetic_order": "none"}, "notes_on_the_results": {"notes": ["The undoped crystal's own electrons and holes change the coefficient by 10 μV/K or more up to 10¹⁹ per cm³ at 300 K, up to 10¹⁹ at 600 K and up to 10²⁰ at 900 K, and the second set's often at heavier doping and lower temperature too. Those values hang on the gap, and on giving electrons and holes the same relaxation time. r²SCAN usually makes a gap too narrow. HSE06 gives these bands a gap of 0.13 eV.", "The bands have a gap of 0.07 eV, against a gap of 0.20 eV without spin–orbit coupling. A narrow gap or an overlap can change much with the method, and these results with it.", "Within 0.3 eV of their bottom, the conduction bands have minima at the zone-boundary point k = (0, 0.5, 1) (3 valleys) and at the zone-boundary point k = (0, 0.5, 1) (3 valleys, 0.23 eV higher). Here k is in the reciprocal axes of the conventional cell. Valleys with a barrier of under 15 meV between them count as one.", "The undoped values hang on the gap, and the coefficient above all on the assumption that electrons and holes have the same relaxation time. At 300 and 600 K the two sets disagree even in its sign, so the bands alone don't settle it.", "The highest power factor is sought among the dopings of 10¹⁷ to 10²¹ per cm³ that give the coefficient the carriers' own sign, and leave the Fermi level within 0.5 eV of the gap. At 600 and 900 K it is still rising at one of those limits. At 300 and 600 K its coefficient is under 100 μV/K in size, so the carriers' own conduction of heat would leave a poor thermoelectric.", "The remaining notes are on the crystal's structure and ground state.", "In r²SCAN, a gap as narrow as this crystal's is often half the real one, or less."]}, "run_times": {"this_property": ["r²SCAN+SOC single point with band energies, 4 runs (6 atoms, 196 k-points): from 8 s (bands at 53 k-points) to 25 s (bands at 223 k-points) on 16 vCPUs (Intel Xeon), summing to 58 s.", "BoltzTraP2, band interpolation and Boltzmann transport (6 atoms, 7 bands, 430 irreducible k-points): 11 s on 4 vCPUs (AMD EPYC).", "BoltzTraP2, band interpolation and search for valleys (6 atoms, 7 bands, 430 irreducible k-points): 10 s on 4 vCPUs (AMD EPYC).", "Together these used 17 vCPU-minutes."]}}